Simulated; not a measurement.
{"material": "amorphous Dy₀.₈Hf₀.₂O₁.₆ on monolayer WSe₂", "family": "amorphous insulators on monolayer channels", "design": {"channel": "WSe2", "host": "Dy", "guest": "Hf", "share": 0.2, "nitrogen": 0}, "what": "one periodic stack of partly crystallised Dy₀.₈Hf₀.₂O₁.₆ and monolayer WSe₂, with two interfaces", "formula": "Dy36Hf9W12H8O76Se24", "method": "A stack is periodic, with one perfect trigonal prismatic sheet of 12 formula units between the two faces of a film of the insulator. The film was melted and quenched alone by the learned potential PET-MAD, with every mass set to 25 u, and four hydrogens on each face, which extra anions balance (two H₂O in an oxide). Restraints kept it within 21 Å, the anions apart, and each hydrogen on an anion near its face. That potential, with D3's dispersion, laid the sheet on the film and set the stack's height. Then r²SCAN+rVV10 relaxed its atoms for up to about eight steps at Γ, and r²SCAN at one other k-point lined up the sheet and the film's middle by the potentials at their atoms. The insulator's edges are medians over 6 cells of the glass alone, which PET-MAD quenched and r²SCAN relaxed. They are from PBE0 with 1/ε∞ of exact exchange, in one snapshot of PET-MAD's zero-point and 300 K vibrations. The sheet is cut from the 2H crystal, as r²SCAN+rVV10 relaxes that. Its edges are the free sheet's in HSE06, each moved as spin–orbit coupling moves r²SCAN's. The code is our DFT code, but for the crystal, the spin–orbit shifts and the glass's ε∞, which are VASP's.", "check_against_measurements": {"summary": "This method failed its check, against 20 barriers for holes by photoemission on MoS₂ and WS₂ of one or more layers. A change of insulator was 1.31 eV off (root mean square), where 0.5 was allowed and predicting no change gives 1.28. The values were 1.0 eV off, and the worst, one each of TiO₂ and ZnO, 2.5 eV. Three changes of channel on silica were 0.95 eV off, against 0.57. Six conduction edges by internal photoemission were from 0.4 eV too low to 1.4 eV too high. These figures are from before hydrogen was tethered to the anions in the melt. The channel's gap, which the barrier for electrons subtracts, is unchecked, as are the density, the permittivity and the bonds.", "properties": {}}, "known_limit": "Where our DFT code holds a lanthanide's 4f shell in the core, it uses pslibrary's PAW files with an added f projector. That projector was set by agreement with VASP, so a repeat in VASP isn't wholly independent.", "caveats": ["The barriers rest on the dipoles of the film's faces, which the potential and the assumed amount of hydrogen set, and the standard errors leave that out. The potential feels no long-range field, and nothing keeps a film unpolarised. So a stack's barriers are for the film's middle, between faces whose own can differ by 2 eV. An insulator that is grown on a sheet may meet it quite differently, and its screening of the sheet's gap isn't included.", "A stack has a gap if r²SCAN gives it over 0.3 eV at its one k-point. The others are averaged in, and the mean is unsound if they are the majority.", "The learned potential treated Dy as Y. DFT has Dy with its 4f shell in the core, so the edges leave out any 4f levels.", "By our own rule, a cell is partly crystallised if its cations' strongest Bragg peak is over half a perfect crystal's. Glassy ones have 0.15 to 0.4 of it, and some lie between.", "The hybrid's gaps of these glasses can miss those of real films by about 2 eV either way. Silica's is 9.9 eV against a measured 8.9 (Afanas'ev and Stesmans, 2000).", "The quick quench leaves defects in some films, such as molecules of water, or silicon with under four anions."], "this_stack": {"electron_barrier_ev": 2.713, "hole_barrier_ev": 1.035, "r2scan_gap_at_one_k_point_ev": 1.65}, "mean_of_all_stacks": {"electron_barrier_ev": 2.505, "hole_barrier_ev": 1.246, "percent_with_a_gap": 100.0}, "partly_crystallised": true, "strongest_bragg_peak_of_the_cations": 0.516, "closest_pair_across_without_hydrogen": {"atoms": "Se–O", "angstrom": 2.81}, "hydrogens_on_no_anion": 0, "oxygens_with_two_or_more_hydrogens": 0, "quench_ps": 13.8, "structure_from_learned_potential": {"lattice_angstrom": [[11.424, 0.0, 0.0], [-5.712, 9.894, 0.0], [0.0, 0.0, 23.702]], "sites_fractional": [["W", 0.1695, 0.6568, 0.0716], ["Se", 0.8383, 0.3255, 0.0014], ["Se", 0.838, 0.3238, 0.1421], ["W", 0.3395, 0.9948, 0.0719], ["Se", 0.0033, 0.6563, 0.0024], ["Se", 0.0051, 0.6567, 0.1427], ["W", 0.1721, 0.1592, 0.0725], ["Se", 0.8374, 0.8231, 0.0036], ["Se", 0.8364, 0.8223, 0.1417], ["W", 0.3387, 0.4903, 0.0713], ["Se", 0.0052, 0.157, 0.0018], ["Se", 0.0044, 0.1584, 0.1423], ["W", 0.5051, 0.8241, 0.0709], ["Se", 0.1712, 0.491, 0.0012], ["Se", 0.1716, 0.4906, 0.141], ["W", 0.5055, 0.3244, 0.0718], ["Se", 0.1716, 0.993, 0.0033], ["Se", 0.1713, 0.9918, 0.1427], ["W", 0.6693, 0.6548, 0.0714], ["Se", 0.3382, 0.3233, 0.0011], ["Se", 0.3388, 0.3245, 0.142], ["W", 0.8375, 0.9916, 0.0722], ["Se", 0.504, 0.6568, 0.0009], ["Se", 0.505, 0.6571, 0.1408], ["W", 0.6718, 0.1586, 0.0714], ["Se", 0.3367, 0.8251, 0.0018], ["Se", 0.3377, 0.8264, 0.1398], ["W", 0.8374, 0.4905, 0.0725], ["Se", 0.5055, 0.1587, 0.0011], ["Se", 0.5064, 0.159, 0.1422], ["W", 0.0053, 0.8231, 0.0728], ["Se", 0.6716, 0.4899, 0.0013], ["Se", 0.6707, 0.4911, 0.1427], ["W", 0.004, 0.3241, 0.0716], ["Se", 0.6719, 0.9913, 0.0012], ["Se", 0.6699, 0.9906, 0.1413], ["Dy", 0.9863, 0.9304, 0.7568], ["Dy", 0.9763, 0.951, 0.8935], ["Dy", 0.0806, 0.504, 0.5256], ["O", 0.3069, 0.0057, 0.4512], ["Dy", 0.4283, 0.9832, 0.7448], ["Dy", 0.9079, 0.496, 0.2946], ["O", 0.4153, 0.2464, 0.3471], ["O", 0.1298, 0.6179, 0.3054], ["O", 0.8253, 0.7985, 0.8381], ["O", 0.2446, 0.0381, 0.5597], ["O", 0.5596, 0.8274, 0.4115], ["O", 0.1422, 0.7374, 0.5878], ["O", 0.3789, 0.413, 0.2697], ["O", 0.7855, 0.9375, 0.7248], ["O", 0.1372, 0.6888, 0.4703], ["O", 0.1611, 0.4851, 0.4459], ["Hf", 0.2034, 0.8572, 0.5193], ["O", 0.8395, 0.7119, 0.721], ["O", 0.5972, 0.2851, 0.506], ["Dy", 0.6043, 0.6732, 0.4484], ["Hf", 0.8664, 0.8408, 0.5432], ["Hf", 0.2251, 0.1431, 0.6751], ["O", 0.5787, 0.5178, 0.6307], ["Dy", 0.171, 0.8414, 0.2984], ["Dy", 0.2652, 0.1856, 0.2831], ["O", 0.1393, 0.0207, 0.8325], ["O", 0.909, 0.2678, 0.6209], ["O", 0.6788, 0.089, 0.4949], ["Dy", 0.1034, 0.3695, 0.6687], ["O", 0.0757, 0.5738, 0.6828], ["O", 0.0544, 0.8193, 0.9076], ["O", 0.2636, 0.3214, 0.8265], ["O", 0.85, 0.4832, 0.7835], ["O", 0.95, 0.7055, 0.2706], ["Dy", 0.5403, 0.1606, 0.3082], ["O", 0.3149, 0.7583, 0.7442], ["Dy", 0.8698, 0.8138, 0.3186], ["O", 0.7553, 0.6519, 0.4995], ["Dy", 0.3775, 0.2098, 0.8236], ["Dy", 0.9072, 0.647, 0.441], ["O", 0.6074, 0.0128, 0.8184], ["Dy", 0.4402, 0.2393, 0.4416], ["Dy", 0.0874, 0.5803, 0.7743], ["Dy", 0.6893, 0.7332, 0.6695], ["O", 0.3276, 0.8244, 0.3674], ["Dy", 0.3862, 0.4926, 0.7624], ["O", 0.1072, 0.9919, 0.3176], ["O", 0.7339, 0.867, 0.4967], ["O", 0.17, 0.4438, 0.7599], ["O", 0.5368, 0.4142, 0.7721], ["O", 0.3698, 0.0062, 0.8354], ["Dy", 0.8541, 0.0696, 0.4593], ["O", 0.4918, 0.6439, 0.5294], ["O", 0.4756, 0.4584, 0.4151], ["Dy", 0.2577, 0.3861, 0.4094], ["O", 0.9266, 0.2815, 0.503], ["O", 0.22, 0.196, 0.4524], ["O", 0.866, 0.4664, 0.5194], ["Dy", 0.4818, 0.9634, 0.4405], ["O", 0.387, 0.9449, 0.6552], ["O", 0.6484, 0.0674, 0.6039], ["Hf", 0.0661, 0.2521, 0.8001], ["O", 0.7477, 0.6454, 0.3805], ["O", 0.4865, 0.7165, 0.6367], ["O", 0.8516, 0.7015, 0.6035], ["O", 0.5724, 0.1636, 0.3989], ["Dy", 0.2945, 0.724, 0.6521], ["O", 0.635, 0.1752, 0.7245], ["Hf", 0.7762, 0.244, 0.5612], ["O", 0.3252, 0.4139, 0.6783], ["O", 0.61, 0.0039, 0.291], ["O", 0.0572, 0.7823, 0.3801], ["O", 0.6831, 0.3206, 0.6151], ["O", 0.9228, 0.0675, 0.8329], ["O", 0.9931, 0.0455, 0.5193], ["O", 0.9746, 0.3476, 0.8494], ["Dy", 0.5624, 0.3266, 0.69], ["O", 0.0981, 0.9454, 0.6782], ["Dy", 0.1042, 0.9877, 0.4132], ["O", 0.3101, 0.5736, 0.3566], ["O", 0.1322, 0.2019, 0.618], ["O", 0.4014, 0.2197, 0.6325], ["Dy", 0.2119, 0.4709, 0.2766], ["O", 0.6793, 0.3783, 0.296], ["Dy", 0.5598, 0.4744, 0.3254], ["O", 0.9345, 0.4952, 0.3898], ["Dy", 0.6982, 0.8814, 0.8052], ["O", 0.0773, 0.7823, 0.7748], ["O", 0.1468, 0.2746, 0.332], ["O", 0.3485, 0.3615, 0.5397], ["Dy", 0.5861, 0.8638, 0.5598], ["O", 0.3636, 0.1489, 0.7376], ["O", 0.9136, 0.9799, 0.3878], ["O", 0.9161, 0.249, 0.7446], ["Dy", 0.4631, 0.092, 0.5889], ["O", 0.4036, 0.8981, 0.5306], ["Hf", 0.1878, 0.172, 0.5419], ["Dy", 0.9281, 0.159, 0.3169], ["O", 0.8375, 0.1861, 0.3881], ["Dy", 0.7421, 0.595, 0.7947], ["O", 0.1869, 0.6804, 0.8597], ["O", 0.3462, 0.0442, 0.2659], ["O", 0.5989, 0.281, 0.8579], ["O", 0.7694, 0.8897, 0.6057], ["O", 0.0212, 0.8406, 0.4926], ["Hf", 0.4046, 0.5135, 0.5954], ["Dy", 0.696, 0.4843, 0.5605], ["O", 0.8657, 0.9764, 0.2624], ["Dy", 0.7803, 0.303, 0.4362], ["O", 0.9785, 0.3484, 0.2714], ["Hf", 0.1698, 0.6306, 0.3904], ["O", 0.1015, 0.1602, 0.7337], ["O", 0.5862, 0.6793, 0.7684], ["Dy", 0.7652, 0.2724, 0.8003], ["O", 0.3762, 0.6828, 0.2462], ["Dy", 0.4823, 0.7819, 0.3272], ["Dy", 0.7758, 0.1072, 0.6802], ["Hf", 0.1785, 0.8587, 0.8452], ["O", 0.2203, 0.5143, 0.5969], ["Dy", 0.006, 0.7236, 0.6616], ["O", 0.6266, 0.6973, 0.2926], ["H", 0.6221, 0.9947, 0.2513], ["H", 0.5929, 0.6849, 0.2544], ["H", 0.3554, 0.7308, 0.2184], ["H", 0.8096, 0.9515, 0.2295], ["H", 0.5347, 0.0074, 0.8421], ["H", 0.5922, 0.2424, 0.8949], ["H", 0.9871, 0.3627, 0.8894], ["H", 0.151, 0.6374, 0.8955]]}, "structure_after_r2scan": {"lattice_angstrom": [[11.424, 0.0, 0.0], [-5.712, 9.894, 0.0], [0.0, 0.0, 23.702]], "sites_fractional": [["W", 0.1738, 0.6461, 0.0731], ["Se", 0.8427, 0.3141, 0.0029], ["Se", 0.8413, 0.3117, 0.1445], ["W", 0.3425, 0.9829, 0.0731], ["Se", 0.0075, 0.6458, 0.0031], ["Se", 0.0093, 0.6457, 0.145], ["W", 0.1756, 0.147, 0.0748], ["Se", 0.8424, 0.8122, 0.0045], ["Se", 0.8418, 0.8117, 0.1445], ["W", 0.3434, 0.4799, 0.0738], ["Se", 0.0095, 0.1458, 0.0034], ["Se", 0.0083, 0.1471, 0.1451], ["W", 0.5084, 0.8116, 0.0728], ["Se", 0.1756, 0.4793, 0.0033], ["Se", 0.1755, 0.4796, 0.1436], ["W", 0.5096, 0.3127, 0.0738], ["Se", 0.1748, 0.982, 0.0041], ["Se", 0.1756, 0.9792, 0.1451], ["W", 0.6741, 0.6451, 0.0735], ["Se", 0.3422, 0.3122, 0.0035], ["Se", 0.3434, 0.3131, 0.1447], ["W", 0.8426, 0.9799, 0.0742], ["Se", 0.5081, 0.6451, 0.0024], ["Se", 0.5095, 0.6467, 0.1441], ["W", 0.6754, 0.1467, 0.0729], ["Se", 0.3411, 0.8139, 0.0025], ["Se", 0.3419, 0.8162, 0.1417], ["W", 0.8427, 0.4796, 0.0742], ["Se", 0.5093, 0.1475, 0.0024], ["Se", 0.5098, 0.1465, 0.1443], ["W", 0.0097, 0.8121, 0.0742], ["Se", 0.6759, 0.4791, 0.0032], ["Se", 0.6754, 0.4801, 0.1447], ["W", 0.008, 0.3124, 0.0737], ["Se", 0.6762, 0.9792, 0.0029], ["Se", 0.6738, 0.9785, 0.1434], ["Dy", 0.9858, 0.9148, 0.7556], ["Dy", 0.9827, 0.9365, 0.8913], ["Dy", 0.0755, 0.5215, 0.5251], ["O", 0.3042, 0.0234, 0.4584], ["Dy", 0.4326, 0.9748, 0.7409], ["Dy", 0.9133, 0.5129, 0.2957], ["O", 0.4173, 0.2624, 0.3497], ["O", 0.1374, 0.6373, 0.305], ["O", 0.828, 0.7847, 0.8385], ["O", 0.2309, 0.0403, 0.5698], ["O", 0.5652, 0.8498, 0.4118], ["O", 0.1294, 0.7275, 0.5852], ["O", 0.382, 0.4287, 0.2705], ["O", 0.792, 0.9267, 0.7262], ["O", 0.1362, 0.7063, 0.4689], ["O", 0.16, 0.5005, 0.4471], ["Hf", 0.1961, 0.8644, 0.522], ["O", 0.829, 0.6962, 0.7188], ["O", 0.5878, 0.2849, 0.5131], ["Dy", 0.6066, 0.6909, 0.4477], ["Hf", 0.8632, 0.8529, 0.5448], ["Hf", 0.227, 0.1154, 0.6695], ["O", 0.575, 0.5297, 0.6247], ["Dy", 0.1719, 0.8595, 0.3008], ["Dy", 0.2694, 0.2036, 0.2863], ["O", 0.1406, 0.0024, 0.8295], ["O", 0.91, 0.2576, 0.6171], ["O", 0.6728, 0.0972, 0.4953], ["Dy", 0.1056, 0.3722, 0.6653], ["O", 0.0701, 0.5596, 0.6802], ["O", 0.0725, 0.8141, 0.9082], ["O", 0.263, 0.3095, 0.824], ["O", 0.8337, 0.4589, 0.7743], ["O", 0.9555, 0.7227, 0.2705], ["Dy", 0.5427, 0.1778, 0.3118], ["O", 0.3008, 0.752, 0.7421], ["Dy", 0.8716, 0.828, 0.3201], ["O", 0.7533, 0.6678, 0.4999], ["Dy", 0.3731, 0.1955, 0.8177], ["Dy", 0.906, 0.6606, 0.4421], ["O", 0.6107, 0.0039, 0.8158], ["Dy", 0.4386, 0.2549, 0.4456], ["Dy", 0.0735, 0.5588, 0.7723], ["Dy", 0.6847, 0.7316, 0.6685], ["O", 0.3281, 0.8424, 0.369], ["Dy", 0.3857, 0.4873, 0.7599], ["O", 0.1055, 0.0108, 0.3189], ["O", 0.7314, 0.8803, 0.4991], ["O", 0.1661, 0.4309, 0.7578], ["O", 0.5305, 0.4034, 0.7674], ["O", 0.3713, 0.9918, 0.8315], ["Dy", 0.8477, 0.081, 0.4599], ["O", 0.4848, 0.6558, 0.525], ["O", 0.4798, 0.4723, 0.4175], ["Dy", 0.2617, 0.4038, 0.4132], ["O", 0.9194, 0.2964, 0.5018], ["O", 0.2176, 0.2093, 0.4527], ["O", 0.8624, 0.4896, 0.5091], ["Dy", 0.479, 0.9781, 0.4421], ["O", 0.3779, 0.9423, 0.6514], ["O", 0.6437, 0.0771, 0.604], ["Hf", 0.0691, 0.2379, 0.7945], ["O", 0.7487, 0.6569, 0.3806], ["O", 0.4852, 0.7274, 0.6336], ["O", 0.8457, 0.7123, 0.6034], ["O", 0.5702, 0.18, 0.4023], ["Dy", 0.2864, 0.7203, 0.6503], ["O", 0.6389, 0.1616, 0.7191], ["Hf", 0.775, 0.2513, 0.5635], ["O", 0.3294, 0.446, 0.6739], ["O", 0.6004, 0.0144, 0.2901], ["O", 0.0553, 0.8014, 0.38], ["O", 0.718, 0.3578, 0.6171], ["O", 0.9289, 0.0553, 0.8317], ["O", 0.9909, 0.0597, 0.5198], ["O", 0.9733, 0.3377, 0.8427], ["Dy", 0.5786, 0.3173, 0.6916], ["O", 0.0922, 0.9198, 0.6769], ["Dy", 0.1009, 0.0026, 0.4154], ["O", 0.3144, 0.5909, 0.3594], ["O", 0.1419, 0.2042, 0.6216], ["O", 0.4161, 0.2264, 0.6338], ["Dy", 0.2159, 0.4853, 0.2799], ["O", 0.6827, 0.3937, 0.2991], ["Dy", 0.5633, 0.4901, 0.3282], ["O", 0.9416, 0.5133, 0.3882], ["Dy", 0.7042, 0.8737, 0.8062], ["O", 0.0576, 0.7558, 0.7758], ["O", 0.1519, 0.2936, 0.3354], ["O", 0.3521, 0.3654, 0.5387], ["Dy", 0.5783, 0.8705, 0.5593], ["O", 0.3651, 0.1303, 0.7336], ["O", 0.9102, 0.9915, 0.3895], ["O", 0.9186, 0.2305, 0.739], ["Dy", 0.46, 0.0939, 0.5845], ["O", 0.3958, 0.9025, 0.5304], ["Hf", 0.1852, 0.1797, 0.5433], ["Dy", 0.9345, 0.173, 0.3187], ["O", 0.8379, 0.201, 0.3876], ["Dy", 0.7369, 0.5816, 0.7919], ["O", 0.1817, 0.6598, 0.8568], ["O", 0.3483, 0.0628, 0.2674], ["O", 0.5947, 0.2633, 0.8502], ["O", 0.7674, 0.9065, 0.609], ["O", 0.0186, 0.8541, 0.4941], ["Hf", 0.4031, 0.5239, 0.592], ["Dy", 0.6886, 0.4917, 0.5584], ["O", 0.8623, 0.9877, 0.2636], ["Dy", 0.7831, 0.3202, 0.4366], ["O", 0.9842, 0.3641, 0.2722], ["Hf", 0.1701, 0.6443, 0.3911], ["O", 0.1163, 0.1425, 0.7325], ["O", 0.5871, 0.6735, 0.7678], ["Dy", 0.765, 0.2514, 0.7952], ["O", 0.3825, 0.6909, 0.2453], ["Dy", 0.4822, 0.7987, 0.3289], ["Dy", 0.7834, 0.0886, 0.6729], ["Hf", 0.181, 0.8415, 0.8407], ["O", 0.214, 0.5166, 0.5914], ["Dy", 0.9882, 0.7011, 0.6606], ["O", 0.6251, 0.7116, 0.2961], ["H", 0.6013, 0.0052, 0.2496], ["H", 0.5842, 0.6946, 0.2589], ["H", 0.3411, 0.7395, 0.23], ["H", 0.782, 0.9545, 0.241], ["H", 0.5338, 0.9957, 0.8377], ["H", 0.5794, 0.2084, 0.8835], ["H", 0.9892, 0.3582, 0.8823], ["H", 0.1437, 0.6197, 0.8928]]}, "definitions": "The barrier for holes is the channel's valence edge less the insulator's, and that for electrons is the insulator's conduction edge less the channel's. By our own rule, the glass's valence edge passes over one filled level for every 20 anions, which in oxides usually puts it 0.2 to 0.7 eV under the highest, and with nitrogen can put it further. Its conduction edge passes over up to as many empty levels that are spread over fewer than ten atoms.", "run_times": ["r²SCAN and HSE06 on the channel in our DFT code, 2 runs (3 to 12 atoms): 24 to 45 s each on 16 vCPUs (AMD EPYC, Intel Xeon).", "melt, quench and vibrations of the glass with PET-MAD, 6 runs (104 atoms): 1,430 to 1,929 s each on 4 vCPUs (AMD EPYC).", "r²SCAN relaxation of the glass in our DFT code, 6 runs (104 atoms): 166 to 786 s each on 16 vCPUs (AMD EPYC, Intel Xeon).", "levels of the glass in our DFT code, once with HSE06 and twice with dielectric-dependent PBE0, 6 runs (104 atoms): 301 to 602 s each on 16 vCPUs (AMD EPYC, Intel Xeon).", "melt and quench of the film with PET-MAD, 16 runs (129 atoms): 1,291 to 2,322 s each on 4 vCPUs (AMD EPYC, Intel Xeon).", "relaxation of the sheet on the film with PET-MAD and D3, 16 runs (165 atoms): 507 to 794 s each on 4 vCPUs (AMD EPYC).", "r²SCAN+rVV10 relaxation of the stack in our DFT code, 16 runs (165 atoms): 110 to 261 s each on 16 vCPUs (AMD EPYC, Intel Xeon)."]}